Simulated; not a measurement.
{"formula": "Y2Mg2In", "space_group": "Cmmm", "property": "magnetic ordering temperature, exchange couplings and magnons", "method": {"name": "r²SCAN linear response, with a classical Monte Carlo", "program": "The DFT code and UppASD 6.0.2"}, "notes": ["The spins are turned slightly, with all the electrons free to relax, and the energy is mapped on E = −Σ J e·e over pairs of unit vectors, so a positive J favours parallel spins.", "The model leaves out anisotropy, which can hold a collinear order against a small gain.", "The Curie–Weiss temperature is much rougher than an ordering temperature, and can have the wrong sign where couplings compete.", "A coupling's neighbours are the number of such pairs that an atom of its first site has, on average.", "The remaining notes are on the crystal's structure and ground state.", "r²SCAN can give a metal moments that are too large, or that the real one lacks, and can choose the wrong order."], "caution": "Some of these results are doubtful; see the notes after them.", "values": {"curie_temperature_K": null, "mean_field_temperature_K": null, "curie_weiss_temperature_K": 343, "model_keeps_the_order": false, "magnon_bandwidth_meV": null, "mean_spins_with_what_they_induce_μB": {"Y": 0.77}, "chief_couplings": [{"pair": "Y–Y", "distance_Å": 3.37, "neighbours": 1, "J_meV": 22.4}, {"pair": "Y–Y", "distance_Å": 3.47, "neighbours": 2, "J_meV": 33.1}, {"pair": "Y–Y", "distance_Å": 4.93, "neighbours": 2, "J_meV": 5.3}, {"pair": "Y–Y", "distance_Å": 4.93, "neighbours": 2, "J_meV": 2.5}, {"pair": "Y–Y", "distance_Å": 6.03, "neighbours": 4, "J_meV": 5.5}, {"pair": "Y–Y", "distance_Å": 6.03, "neighbours": 4, "J_meV": -0.7}, {"pair": "Y–Y", "distance_Å": 6.91, "neighbours": 4, "J_meV": -3.1}, {"pair": "Y–Y", "distance_Å": 6.93, "neighbours": 2, "J_meV": -6.1}]}, "structure": {"cell": {"a": 4.935, "b": 15.276, "c": 3.465}, "sites": [["Y", "4i", 0, 0.1103, 0], ["Mg", "4j", 0, 0.2995, 0.5], ["In", "2c", 0.5, 0, 0.5]], "relaxed_in": "r²SCAN", "starting_structure": "a calculated one from the Alexandria database"}, "ground_state": {"method": "r²SCAN", "program": "dft", "energy_above_hull_meV_per_atom": 103, "magnetic_order": "ferromagnetic", "kind_of_order_is_decided_in_this_method": false}, "notes_on_the_results": {"notes": ["In this calculation it is a metal. The moment on Mg (0.18 μB) counts as induced, and not as a spin. Induced moments are by Hirshfeld's partitioning.", "All of one atom's couplings add up to: Y +88.6 meV. The model fades them out between 12 and 24 Å, and each sum is of the faded ones, though the chief couplings are given whole.", "Cooled in UppASD, the model ends in a spiral with a period of about 18 Å, 2.2 meV per spin below this order. That gain is 4.7% of the cooled state's energy. In that state the Y–Y pairs at 6.03 Å that are parallel in this order have a mean cosine of +0.26, and the Y–Y pairs at 6.91 Å that are parallel in this order have a mean cosine of −0.14.", "In a classical Monte Carlo (UppASD) the cooled state orders at 176 K, against 358 K in mean field. Since that state isn't the collinear order that was calculated, neither of its temperatures is given as a value. Couplings from small turns may not hold so far from the calculated order, so they suggest only that turning some spins would lower it. Moments this small change their size as they turn, which the model leaves out, so the temperatures may be wrong by a factor of two or more.", "The response is on a k-mesh of 768 points, with a smearing of 0.1 eV.", "A metal's distant couplings converge slowly. In our test on 142 metals of up to 16 atoms, by the force theorem, a k-mesh 1.5 times as fine, with the couplings faded out by 36 Å, changed the mean-field temperature by a median 1%. It changed those stiffnesses and magnon speeds that we would give as values by a median 3%, and one in ten by over 14%, and it reversed the order's stability against small turns in 9 of the metals.", "The remaining notes are on the crystal's structure and ground state.", "The magnetic order is undecided, since the lowest states are too close to rank with confidence."]}, "run_times": {"this_property": ["r²SCAN single point (5 atoms, 120 k-points, spin-polarised, light settings): 16 s on 4 vCPUs (Intel Xeon).", "r²SCAN single point with exchange couplings (5 atoms, 768 k-points, spin-polarised): 5.7 min on 8 vCPUs (Intel Xeon).", "UppASD, classical Heisenberg Monte Carlo temperature scan with the model's ground state (2 spins and 883 couplings per cell, supercells of some thousands of spins): 11 min on 2 vCPUs (AMD EPYC).", "Together these used 69 vCPU-minutes."]}}